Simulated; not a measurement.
{"subject": "A step of wet etching: the Ge–Si bond of GeH₂F–SiH₃, attacked in water by water, with 3 further water molecules", "context": "The cluster is a free molecule that stands for one site of SiGe, with no lattice to hold it. The etchant is met in rinses and every aqueous bath. Clusters and etchants are crossed systematically, so this needn't be a workable etch, and one step's rate isn't a film's etch rate.", "cluster_smiles": "[F][GeH2:1][SiH3:2]", "etchant_smiles": "[OH2:3]", "numbered_atoms": "1 is the centre, 2 leaves it, and 3 or an atom like it attacks. Protons on N, O, S and halogens are free to move, so the names are of the starting forms.", "total_charge": 0, "method": {"search": "A learned potential (OrbMol-v2), with a correction for the solvent that we fitted to DFT, searched at random for the complexes, intermediates and saddles, with protons passing directly or by way of the other molecules. It kept only paths on which the named etchant breaks the named bond, though a water may bind the centre too, and which leave the cluster's other bonds whole. So an attack by another of the molecules, on another bond or on a capping group may be faster. Most of that search ran on a quicker network that we taught to copy the potential, which then refined the lowest. All structures are closed shells, so no path by way of radicals, or of the solid's own electrons and holes, was searched.", "structures_and_vibrations": "B3LYP-D4 in PySCF, in a C-PCM continuum of water with SMD's radii (but at least 2 Å for metals), then converged the lowest candidates, followed each saddle downhill to both its ends by relaxations in short steps, and gave the vibrations, by differences of its forces. Its basis is def2-SVP on H to F, and def2-TZVP on heavier atoms without the main groups' f functions, with diffuse functions on N, chalcogens and halogens. Every structure, vibration and energy here is from DFT or beyond. ", "energies": "Final energies are single points by PySCF, in the def2-TZVPD basis with density fitting, in SMD's continuum of water at 25 °C, with SMD18's radii for Br and I and at least 2 Å for each metal. Elements past Kr have def2's scalar-relativistic core potentials, and there is no other relativity, no spin–orbit coupling and no counterpoise correction. The second continuum is C-PCM, with 1.2 times the van der Waals radii (1.32 Å for H, and at least 2.4 Å for metals) and no surface tensions. The values in a vacuum are on the same structures. There most ions with two or more negative charges don't bind their last electrons, which only the basis holds in. CCSD(T) is a composite estimate of its basis limit in a vacuum, with ωB97M-V's solvation energy added: Hartree–Fock in quadruple zeta, MP2's correlation extrapolated from triple and quadruple zeta (both by PySCF), and Psi4's DLPNO-CCSD(T) less its local MP2 in triple zeta, with its normal cut-offs, but for a tight one on pairs and looser ones on triples. The bases are jun-cc-pV(n+d)Z for H, B to F and Al to Cl, cc-pwCVnZ for the d block, and aug-cc-pwCVnZ less its highest diffuse shell for the heavier p block, with core potentials from Cu on. The d block's outer cores and the heavier p block's d shells are correlated, and other cores are frozen. On 14 small reactions of ours, the local approximation was 0.014 eV (0.6% of their mean size) from canonical CCSD(T) on average, and at most 0.04 eV (3%), and bound every complex a little too weakly.", "charges_and_bond_orders": "Charges, Wiberg's bond orders (both in intrinsic atomic orbitals) and frontier levels are ωB97M-V's in SMD. Atoms are numbered by their lines in that point's own structure, and angles are in degrees.", "free_energies": "A free energy adds to each method's energy the zero-point and thermal terms of a rigid rotor and harmonic oscillator, with Grimme's free-rotor entropy for soft modes, at 1 mol/L. Each state is the lowest arrangement that was found for it, with no symmetry number or entropy of conformers, so values are for one bond. Changes of conformer and of hydrogen bonds, the moves of protons away from an intermediate's centre or within the reactants' and products' complexes, and a metal's uptake of water are all taken to be fast.", "barriers_and_rates": "The barrier is the largest rise in free energy along the path, from the separate reactants, their complex, or any intermediate that is reached before that rise's top. B3LYP-D4, with estimated thermal terms, judges which minima off the path are so reached. But where such a minimum seemed deep enough to raise the barrier, and its way in lay within about 30 kJ/mol of that top, ωB97M-V at 25 °C settles it for all methods. Every method's barrier is along the path that is lowest by ωB97M-V, which needn't be its own lowest. Rates are Eyring's, with no tunnelling or recrossing. The continuum is that of pure water at 25 °C at every temperature, which is a rough stand-in for a hot or concentrated bath, and its own entropy is counted in the energy. Bringing molecules together costs a gas's entropy here, so a barrier from the separate reactants probably grows too fast with temperature, by roughly 15 kJ/mol in 100 K, and these rates give no reliable activation energy."}, "known_errors": "These calculations missed their check against measurements, in every method. On 31 measured rates of molecules in water, ωB97M-V's barriers are 13 kJ/mol (17%) off on average, which is over a hundredfold in rate. It orders 49 of 53 clearly different pairs of molecules' rates rightly, but its differences are about as far off as the measured ones are large. Against 19 etch rates of Si, Ge and their compounds, each taken as one site's barrier, it's 27 kJ/mol (30%) off, and orders only 16 of 21 clear pairs rightly, so it doesn't predict selectivities. Its 22 activation energies are 30 kJ/mol (51%) too low on average. No molecule tested an oxidation, fluoride's attack on Si, or any bond of Si or Ge but Si–O, and nothing tested HfO₂, ZrO₂, a low-k film or any III–V compound but AlN. For bonds of Ge, ωB97M-V rightly makes SiGe slower than Si in TMAH, but with a barrier 40 kJ/mol (46%) too high. That of Ge in H₂O₂ is 57 (83%) too high, which wrongly makes it slower than Si there, though it really etches far faster. In our own tests, three new searches in place of the one, with an earlier and less thorough way of following them up, moved 102 barriers by 4 kJ/mol (6%) on average, 13 of them by over 10, and by at most 26. Converging and vibrating the structures again in a triple-zeta basis on every atom moved 21 smaller cases' barriers by 1.2 kJ/mol (1.4%) on average, and by at most 4. The forces leave out the grid's response. Adding it, on a finer grid, moved 34 structures' free energies by 0.3 kJ/mol on average (0.4% of a typical barrier), and by at most 3.", "separate_reactants": {"about": "The zero of every level is the cluster alone at 1 mol/L, and the etchant together with its waters at 13.8 mol/L, which is pure water's 55.3 shared among such clusters, each in the continuum.", "cluster": {"centre": "Ge2", "centre's_charge": 0.73, "centre's_neighbours": [{"atoms": "Ge2–Si3", "group": "SiH₃, which leaves", "length_ang": 2.395, "bond_order": 0.97, "charge": 0.43}, {"atoms": "Ge2–F1", "group": "F", "length_ang": 1.818, "bond_order": 0.58, "charge": -0.61, "hydrogen_bonds_accepted": 0, "angle_from_the_leaving_atom": 105}, {"atoms": "Ge2–H4", "group": "H", "length_ang": 1.538, "bond_order": 0.94, "charge": -0.09, "angle_from_the_leaving_atom": 116}, {"atoms": "Ge2–H5", "group": "H", "length_ang": 1.538, "bond_order": 0.94, "charge": -0.09, "angle_from_the_leaving_atom": 116}], "highest_filled_eV": -10.237, "lowest_empty_eV": 0.957}, "etchant_with_its_waters": {"molecules": "4 H₂O", "highest_filled_eV": -11.552}}, "mechanism": "direct: no adduct of the new group was found to lie on the path", "lowest_path_found": [{"point": "the reactants' complex", "molecules": "GeSiH₅F + 4 H₂O", "free_energy_at_25_C_kJ_per_mol": {"ωB97M-V": 18.1, "PBE0-D3(BJ)": 19.4, "r²SCAN-D4": 17.7, "LC-ωPBE-D3(BJ)": 19.0, "CCSD(T)": 23.2, "ωB97M-V in C-PCM": 16.4}, "energy_without_thermal_terms_by_ωB97M-V_kJ_per_mol": -24.8, "centre": "Ge2", "centre's_charge": 0.7, "centre's_neighbours": [{"atoms": "Ge2–Si3", "group": "SiH₃, which leaves", "length_ang": 2.389, "bond_order": 0.97, "charge": 0.43}, {"atoms": "Ge2–F1", "group": "F", "length_ang": 1.853, "bond_order": 0.52, "charge": -0.65, "hydrogen_bonds_accepted": 0, "angle_from_the_leaving_atom": 102}, {"atoms": "Ge2–H8", "group": "H", "length_ang": 1.535, "bond_order": 0.94, "charge": -0.1, "angle_from_the_leaving_atom": 118}, {"atoms": "Ge2–H9", "group": "H", "length_ang": 1.534, "bond_order": 0.94, "charge": -0.1, "angle_from_the_leaving_atom": 118}]}, {"point": "saddle 1", "what": "Between the two ends of its descents, Ge2–O7 forms, Ge2–Si3 breaks, H14 moves from O4 to Si3, H16 moves from O5 to O4 and H19 moves from O7 to O5.", "unstable_mode_per_cm": "89i", "that_mode_mostly_changes": ["Ge2–Si3", "Si3–H14"], "free_energy_at_25_C_kJ_per_mol": {"ωB97M-V": 166.1, "PBE0-D3(BJ)": 156.6, "r²SCAN-D4": 153.2, "LC-ωPBE-D3(BJ)": 171.5, "CCSD(T)": 182.7, "ωB97M-V in C-PCM": 178.7}, "energy_without_thermal_terms_by_ωB97M-V_kJ_per_mol": 129.9, "centre": "Ge2", "centre's_charge": 1.17, "centre's_neighbours": [{"atoms": "Ge2–Si3", "group": "SiH₃, which leaves", "length_ang": 3.188, "bond_order": 0.22, "charge": -0.18}, {"atoms": "Ge2–F1", "group": "F", "length_ang": 1.828, "bond_order": 0.54, "charge": -0.63, "hydrogen_bonds_accepted": 0, "angle_from_the_leaving_atom": 167}, {"atoms": "Ge2–O7", "group": "OH", "length_ang": 1.816, "bond_order": 0.73, "charge": -0.83, "hydrogen_bonds_accepted": 1, "angle_from_the_leaving_atom": 90}, {"atoms": "Ge2–H8", "group": "H", "length_ang": 1.521, "bond_order": 0.91, "charge": -0.1, "angle_from_the_leaving_atom": 90}, {"atoms": "Ge2–H9", "group": "H", "length_ang": 1.526, "bond_order": 0.9, "charge": -0.09, "angle_from_the_leaving_atom": 66}], "other_changing_bonds": [{"atoms": "Si3–H14", "length_ang": 2.188, "bond_order": 0.22}, {"atoms": "O4–H14", "length_ang": 1.046, "bond_order": 0.63}, {"atoms": "O4–H16", "length_ang": 1.035, "bond_order": 0.63}, {"atoms": "O5–H16", "length_ang": 1.517, "bond_order": 0.2}], "other_imaginary_modes_counted_as_real_per_cm": ["66i"]}, {"point": "the products' complex", "molecules": "GeH₃OF + SiH₄ + 3 H₂O", "free_energy_at_25_C_kJ_per_mol": {"ωB97M-V": -6.5, "PBE0-D3(BJ)": 7.0, "r²SCAN-D4": -5.0, "LC-ωPBE-D3(BJ)": -0.1, "CCSD(T)": -0.7, "ωB97M-V in C-PCM": 0.5}, "energy_without_thermal_terms_by_ωB97M-V_kJ_per_mol": -40.9, "centre": "Ge2", "centre's_charge": 1.25, "centre's_neighbours": [{"atoms": "Ge2–Si3", "group": "SiH₄, which leaves", "length_ang": 4.303, "bond_order": 0, "charge": 0.57}, {"atoms": "Ge2–F1", "group": "F", "length_ang": 1.797, "bond_order": 0.59, "charge": -0.59, "hydrogen_bonds_accepted": 0}, {"atoms": "Ge2–O6", "group": "OH", "length_ang": 1.786, "bond_order": 0.8, "charge": -0.86, "hydrogen_bonds_accepted": 1}, {"atoms": "Ge2–H8", "group": "H", "length_ang": 1.525, "bond_order": 0.93, "charge": -0.09}, {"atoms": "Ge2–H9", "group": "H", "length_ang": 1.527, "bond_order": 0.91, "charge": -0.1}]}], "barrier": {"at_25_C_kJ_per_mol": {"ωB97M-V": 166.1, "PBE0-D3(BJ)": 156.6, "r²SCAN-D4": 153.2, "LC-ωPBE-D3(BJ)": 171.5, "CCSD(T)": 182.7, "ωB97M-V in C-PCM": 178.7}, "range_over_the_methods_kJ_per_mol": 29.5, "that_range_as_percent_of_ωB97M-V's_barrier": 18, "by_ωB97M-V_it_runs": "from the separate reactants to saddle 1", "its_parts_by_ωB97M-V_kJ_per_mol": {"energy_in_a_vacuum": 183.6, "the_continuum": -53.8, "zero_point_energy": -4.1, "thermal_enthalpy": 0.6, "minus_T_times_entropy": 39.7}, "the_same_rise_by_the_structures'_B3LYP-D4_kJ_per_mol": 177.0}, "rates": [{"celsius": 25, "barrier_by_ωB97M-V_kJ_per_mol": 166.1, "log10_of_the_rate_per_second_in_pure_water": {"ωB97M-V": -16.3, "PBE0-D3(BJ)": -14.6, "r²SCAN-D4": -14.0, "LC-ωPBE-D3(BJ)": -17.2, "CCSD(T)": -19.2, "ωB97M-V in C-PCM": -18.5}}, {"celsius": 80, "barrier_by_ωB97M-V_kJ_per_mol": 174.2, "log10_of_the_rate_per_second_in_pure_water": {"ωB97M-V": -12.9, "PBE0-D3(BJ)": -11.5, "r²SCAN-D4": -11.0, "LC-ωPBE-D3(BJ)": -13.7, "CCSD(T)": -15.4, "ωB97M-V in C-PCM": -14.8}}, {"celsius": 160, "barrier_by_ωB97M-V_kJ_per_mol": 186.3, "log10_of_the_rate_per_second_in_pure_water": {"ωB97M-V": -9.5, "PBE0-D3(BJ)": -8.4, "r²SCAN-D4": -8.0, "LC-ωPBE-D3(BJ)": -10.2, "CCSD(T)": -11.5, "ωB97M-V in C-PCM": -11.0}}], "another_path": {"mechanism": "associative: the centre takes a new group, and the bond breaks afterwards", "points": ["the reactants' complex", {"point": "held point 1", "what": "No lower saddle was found for this part, in which Ge2–O7 forms. In its place this is the structure relaxed with Ge2–O7 held apart, from which DFT falls to the bonded side when it's let go.", "force_left_on_that_bond_eV_per_ang": 0.08, "free_energy_at_25_C_kJ_per_mol": {"ωB97M-V": 21.2, "PBE0-D3(BJ)": 23.5, "r²SCAN-D4": 22.4, "LC-ωPBE-D3(BJ)": 20.8, "CCSD(T)": 23.8, "ωB97M-V in C-PCM": 25.7}, "energy_without_thermal_terms_by_ωB97M-V_kJ_per_mol": -16.3, "centre": "Ge2", "centre's_charge": 0.7, "centre's_neighbours": [{"atoms": "Ge2–Si3", "group": "SiH₃, which leaves", "length_ang": 2.395, "bond_order": 0.98, "charge": 0.43}, {"atoms": "Ge2–F1", "group": "F", "length_ang": 1.839, "bond_order": 0.55, "charge": -0.59, "hydrogen_bonds_accepted": 1, "angle_from_the_leaving_atom": 102}, {"atoms": "Ge2–O7", "group": "OH₂", "length_ang": 3.457, "bond_order": 0, "charge": -0.84, "hydrogen_bonds_accepted": 0, "angle_from_the_leaving_atom": 82}, {"atoms": "Ge2–H8", "group": "H", "length_ang": 1.537, "bond_order": 0.95, "charge": -0.08, "angle_from_the_leaving_atom": 116}, {"atoms": "Ge2–H9", "group": "H", "length_ang": 1.533, "bond_order": 0.95, "charge": -0.08, "angle_from_the_leaving_atom": 119}]}, {"point": "intermediate 1", "what": "an adduct", "molecules": "GeSiH₇OF + 3 H₂O", "free_energy_at_25_C_kJ_per_mol": {"ωB97M-V": 15.8, "PBE0-D3(BJ)": 20.0, "r²SCAN-D4": 15.6, "LC-ωPBE-D3(BJ)": 18.0, "CCSD(T)": 23.0, "ωB97M-V in C-PCM": 14.8}, "energy_without_thermal_terms_by_ωB97M-V_kJ_per_mol": -29.2, "centre": "Ge2", "centre's_charge": 0.67, "centre's_neighbours": [{"atoms": "Ge2–Si3", "group": "SiH₃, which leaves", "length_ang": 2.389, "bond_order": 0.98, "charge": 0.43}, {"atoms": "Ge2–F1", "group": "F", "length_ang": 1.901, "bond_order": 0.46, "charge": -0.63, "hydrogen_bonds_accepted": 1, "angle_from_the_leaving_atom": 98}, {"atoms": "Ge2–O6", "group": "OH₂", "length_ang": 2.438, "bond_order": 0.2, "charge": -0.76, "hydrogen_bonds_accepted": 0, "angle_from_the_leaving_atom": 83}, {"atoms": "Ge2–H8", "group": "H", "length_ang": 1.534, "bond_order": 0.95, "charge": -0.09, "angle_from_the_leaving_atom": 119}, {"atoms": "Ge2–H9", "group": "H", "length_ang": 1.531, "bond_order": 0.94, "charge": -0.09, "angle_from_the_leaving_atom": 122}]}, {"point": "saddle 2", "what": "Between the two ends of its descents, Ge2–Si3 breaks, H18 moves from O6 to O7 and H20 moves from O7 to Si3.", "unstable_mode_per_cm": "494i", "that_mode_mostly_changes": ["O7–H18", "O6–H18"], "free_energy_at_25_C_kJ_per_mol": {"ωB97M-V": 168.4, "PBE0-D3(BJ)": 159.4, "r²SCAN-D4": 153.9, "LC-ωPBE-D3(BJ)": 175.5, "CCSD(T)": 183.8, "ωB97M-V in C-PCM": 181.9}, "energy_without_thermal_terms_by_ωB97M-V_kJ_per_mol": 143.9, "centre": "Ge2", "centre's_charge": 1.26, "centre's_neighbours": [{"atoms": "Ge2–Si3", "group": "SiH₃, which leaves", "length_ang": 3.944, "bond_order": 0, "charge": -0.21}, {"atoms": "Ge2–F1", "group": "F", "length_ang": 1.784, "bond_order": 0.62, "charge": -0.59, "hydrogen_bonds_accepted": 0, "angle_from_the_leaving_atom": 167}, {"atoms": "Ge2–O6", "group": "OH₂", "length_ang": 1.835, "bond_order": 0.67, "charge": -0.74, "hydrogen_bonds_accepted": 0, "angle_from_the_leaving_atom": 84}, {"atoms": "Ge2–H8", "group": "H", "length_ang": 1.521, "bond_order": 0.92, "charge": -0.07, "angle_from_the_leaving_atom": 85}, {"atoms": "Ge2–H9", "group": "H", "length_ang": 1.518, "bond_order": 0.93, "charge": -0.07, "angle_from_the_leaving_atom": 60}], "other_changing_bonds": [{"atoms": "Si3–H20", "length_ang": 2.111, "bond_order": 0.31}, {"atoms": "O6–H18", "length_ang": 1.14, "bond_order": 0.48}, {"atoms": "O7–H18", "length_ang": 1.29, "bond_order": 0.35}, {"atoms": "O7–H20", "length_ang": 1.07, "bond_order": 0.59}]}, "the products' complex"], "barrier_at_25_C_kJ_per_mol": {"ωB97M-V": 168.4, "PBE0-D3(BJ)": 159.4, "r²SCAN-D4": 153.9, "LC-ωPBE-D3(BJ)": 175.5, "CCSD(T)": 183.8, "ωB97M-V in C-PCM": 181.9}}, "net_reaction": {"about": "That bond's reaction with the neutral reagent, between separate molecules in the continuum with no explicit water, each at 1 mol/L but for water, which is pure. Against eight measured equilibria, ωB97M-V's net reactions are 28 kJ/mol (109%) too favourable for the four in which HF replaces a borate's OH, and 6 (47%) off on average for the rest.", "smiles": "O + [F][GeH2][SiH3] >> [OH][GeH2][F] + [SiH4]", "free_energy_at_25_C_kJ_per_mol": {"ωB97M-V": -36.2, "PBE0-D3(BJ)": -22.0, "r²SCAN-D4": -33.3, "LC-ωPBE-D3(BJ)": -28.7, "CCSD(T)": -31.4, "ωB97M-V in C-PCM": -35.1}, "energy_without_thermal_terms_by_ωB97M-V_kJ_per_mol": -20.6}, "other_saddles_or_held_points": {"about": "These are the structures' own B3LYP-D4 energies, with no thermal terms, above the reactants' complex. None is on the paths above.", "list": [{"between": ["intermediate 1", "a side reaction's product"], "is_a_saddle": true, "energy_kJ_per_mol": 53.2, "changing_bonds_ang": ["F–Ge 2.17", "O–H 1.30", "O–H 1.03", "O–H 1.53", "O–H 1.14", "O–H 1.03", "O–H 1.53"]}, {"between": ["the products' complex", "an intermediate with the bond broken and a new group on the centre"], "is_a_saddle": true, "energy_kJ_per_mol": 156.0, "changing_bonds_ang": ["Si–H 1.92", "O–H 1.06", "O–H 1.44", "O–H 1.17"]}, {"between": ["the products' complex", "an adduct"], "is_a_saddle": true, "energy_kJ_per_mol": 171.5, "changing_bonds_ang": ["Ge–Si 3.67", "Si–H 2.11", "O–H 1.23", "O–H 1.19", "O–H 1.07"]}, {"between": ["the reactants' complex", "an intermediate with the bond broken and a new group on the centre"], "is_a_saddle": false, "energy_kJ_per_mol": 172.3, "changing_bonds_ang": ["Ge–Si 3.91"]}]}, "starts_in_the_search": 8025, "series": ["Ge–SiH₃, with H or F on the centre, in which what changes is the number of F groups on the centre", "GeH₂F–SiH₃ with each etchant"], "structures_ang": {"the separate cluster": ["F 1.905 1.291 0.300", "Ge 0.145 0.964 0.619", "Si -0.327 -1.035 -0.613", "H 0.090 0.849 2.152", "H -0.542 2.247 0.121", "H -0.121 -0.777 -2.059", "H 0.587 -2.111 -0.156", "H -1.736 -1.428 -0.363"], "the reactants' complex": ["F -1.519 -3.124 1.426", "Ge -0.334 -1.875 0.741", "Si -0.242 -2.475 -1.570", "O 1.260 -0.026 -0.151", "O -0.433 1.587 -1.611", "O 1.188 1.708 1.914", "O -1.036 2.835 0.769", "H 0.884 -2.181 1.624", "H -1.078 -0.591 1.125", "H 1.173 -2.593 -2.001", "H -0.930 -3.774 -1.784", "H -0.915 -1.429 -2.380", "H 1.349 0.579 0.634", "H 2.159 -0.294 -0.394", "H 0.213 0.962 -1.206", "H -1.134 1.022 -1.969", "H 0.920 1.259 2.730", "H 0.372 2.170 1.594", "H -0.992 3.794 0.641", "H -0.902 2.446 -0.131"], "saddle 1": ["F -0.887 3.412 -0.528", "Ge 0.054 1.846 -0.599", "Si 2.154 -0.488 -1.149", "O -0.360 -1.638 0.501", "O -0.836 -0.079 2.461", "O -2.464 -1.689 -1.015", "O 0.528 1.849 1.154", "H -1.084 0.880 -0.893", "H 1.174 2.241 -1.556", "H 3.278 0.437 -0.726", "H 2.891 -1.814 -1.112", "H 2.155 -0.230 -2.642", "H -3.219 -2.124 -0.588", "H 0.388 -1.138 -0.033", "H -0.390 -0.338 3.283", "H -0.567 -1.055 1.331", "H -1.194 -1.652 -0.086", "H 1.473 1.661 1.276", "H -0.329 0.700 2.111", "H -2.764 -0.782 -1.191"], "the products' complex": ["F -1.127 -1.771 1.493", "Ge 0.625 -1.872 1.880", "Si -2.134 1.151 0.552", "O 0.476 1.424 -2.134", "O 0.028 -1.292 -2.004", "O 1.441 -1.369 0.373", "O 2.006 1.258 0.129", "H 0.882 -3.360 2.087", "H 0.843 -0.862 3.005", "H -2.178 0.200 -0.582", "H -3.096 0.731 1.600", "H -0.769 1.218 1.122", "H -0.912 -1.415 -1.802", "H 0.283 0.455 -2.187", "H 1.660 -0.395 0.353", "H 0.488 -1.420 -1.140", "H 0.974 1.630 -2.940", "H -2.519 2.501 0.064", "H 1.557 1.764 0.823", "H 1.473 1.423 -0.690"], "held point 1": ["F 2.403 0.815 1.291", "Ge 0.707 1.389 0.871", "Si -0.667 -0.349 1.781", "O -1.772 -0.149 -1.588", "O 2.710 -1.548 -0.130", "O 0.646 -1.391 -1.962", "O -2.308 2.348 -0.524", "H 0.644 2.750 1.582", "H 0.801 1.533 -0.653", "H -0.477 -1.601 1.014", "H -2.089 0.071 1.749", "H -0.240 -0.556 3.188", "H -2.354 -0.850 -1.260", "H -0.882 -0.571 -1.672", "H 2.561 -2.284 0.484", "H 2.718 -0.750 0.435", "H 1.371 -1.422 -1.291", "H 1.070 -1.073 -2.774", "H -2.737 2.189 0.329", "H -2.104 1.447 -0.870"], "intermediate 1": ["F 2.307 -0.674 -1.353", "Ge 1.555 -0.379 0.369", "Si 0.797 1.857 0.006", "O 0.068 -0.886 -2.885", "O -1.942 -0.262 -1.085", "O 0.524 -0.059 2.554", "O -1.981 -0.542 1.665", "H 2.835 -0.603 1.183", "H 0.599 -1.573 0.323", "H 0.643 2.097 -1.450", "H 1.820 2.793 0.542", "H -0.491 2.108 0.692", "H -0.020 -1.795 -3.209", "H 0.938 -0.863 -2.427", "H -2.651 0.095 1.956", "H -1.206 -0.497 -1.702", "H -0.432 -0.236 2.341", "H -2.220 0.626 -1.355", "H -1.934 -0.432 0.683", "H 0.792 -0.774 3.152"], "saddle 2": ["F 0.805 2.122 -3.180", "Ge -0.205 1.132 -2.093", "Si -2.856 -0.249 0.481", "O 2.483 -1.144 -0.644", "O 1.785 -1.470 1.964", "O 0.966 0.909 -0.698", "O -0.006 0.690 1.514", "H -0.410 -0.197 -2.804", "H -1.321 2.031 -1.592", "H -3.543 -1.524 0.943", "H -2.852 -0.530 -1.017", "H -4.055 0.685 0.519", "H 1.611 0.107 -0.763", "H 3.429 -0.938 -0.710", "H 1.289 -2.279 2.166", "H 1.115 -0.753 1.967", "H 2.323 -1.371 0.310", "H 0.524 0.875 0.352", "H -0.076 1.521 2.015", "H -1.003 0.385 1.271"]}, "run_times": ["search by a learned potential (OrbMol-v2) plus a model of solvation, 2 runs (12 to 20 atoms): 287 to 1,026 s each on 16 vCPUs (AMD EPYC, Intel Xeon).", "convergence of saddles, with the descents to their ends, by B3LYP-D4 in C-PCM water, in PySCF, 8 runs (20 atoms): 295 to 944 s each on 8 vCPUs (AMD EPYC, Intel Xeon).", "relaxation of the lowest candidates by B3LYP-D4 in C-PCM water, in PySCF, 3 runs (20 atoms): 219 to 289 s each on 8 vCPUs (AMD EPYC).", "vibrations by B3LYP-D4 in C-PCM water, in PySCF, 6 runs (20 atoms): 291 to 454 s each on 16 vCPUs (AMD EPYC, Intel Xeon).", "def2-TZVPD single points in PySCF, in four functionals in SMD water, and in ωB97M-V also in C-PCM and a vacuum, 12 runs (3 to 20 atoms): 18 to 408 s each on 4 vCPUs (AMD EPYC, Intel Xeon).", "search by a learned potential (OrbMol-v2) plus a model of solvation, 4 runs (3 to 8 atoms): 10 to 25 s each on 4 vCPUs (AMD EPYC).", "relaxation of the lowest candidates by B3LYP-D4 in C-PCM water, in PySCF, 5 runs (3 to 12 atoms): 15 to 133 s each on 4 vCPUs (AMD EPYC).", "vibrations by B3LYP-D4 in C-PCM water, in PySCF, 5 runs (3 to 12 atoms): 7 to 235 s each on 4 vCPUs (AMD EPYC, Intel Xeon)."]}